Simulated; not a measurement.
{"formula": "SmScO3", "space_group": "Pnma", "property": "lattice thermal conductivity", "of": {"temperature_K": 600}, "method": {"name": "the phonons' Boltzmann equation with three-phonon, four-phonon and isotope scattering, and wave-like tunnelling between branches, on forces from r²SCAN", "program": "Our DFT code, phono3py 4.13 and FourPhonon 1.3, with our own scripts for the force constants", "known_error": "In our test of r²SCAN near 300 K on 7 crystals with such strongly damped phonons, it was typically a factor of 1.4 from the measured value, and mostly too low."}, "notes": ["The conductivity is a mean over directions, for the perfect lattice as it is at 0 K, whether or not that survives to this temperature.", "The force constants were fitted to the forces in 70 randomly displaced supercells, with Born charges found by perturbation theory in our DFT code with r²SCAN.", "The strongest bonds set the cubic forces' share, which says little of a loosely held atom.", "The carriers' medians are weighted by the heat that each mode carries, and that of the free path needn't be the product of the other two. These medians follow whichever modes still carry the heat, so more scattering can raise them.", "Branches are counted from the lowest at each wavevector.", "The phonons' mesh has 315 wavevectors, and a listed mode's share of the heat is that of all its equivalent wavevectors together. The modes nearest Γ also stand for the longer waves that the mesh misses, so their shares, and those of the lowest frequencies, depend on the mesh. The four-phonon rates are sampled at random, so the lifetime and share of a mode that is scattered mostly that way can be far off.", "Tunnelling between branches is in the conductivity, and is left out of the shares of the heat and of the medians.", "The 4f levels of Sm, which scatter phonons and hold heat in a real crystal, are left out.", "An element's sites are numbered in the order in which the structure lists them.", "Wavevectors q are in the reciprocal axes of the conventional cell.", "Our tests of these vibrations against measurement had no crystal with a partly filled 4f shell in the core.", "The remaining notes are on the crystal's structure and ground state.", "Sm is calculated as trivalent, with its 4f electrons held in the core, so their moment and levels are left out. Its PAW file is pslibrary's, regenerated with an added f projector that was set by agreement with VASP.", "Sm's empty 4f level may really lie below the conduction band, and narrow the gap.", "The gap in r²SCAN is usually too narrow, unless a real 4f level lies inside it."], "caution": "Some of these results are doubtful; see the notes after them.", "structure": {"cell": {"a": 5.774, "b": 7.966, "c": 5.513}, "sites": [["Sm", "4c", 0.0603, 0.25, 0.4825], ["Sc", "4a", 0, 0, 0], ["O", "4c", 0.4542, 0.25, 0.6167], ["O", "8d", 0.1971, 0.5612, 0.6952]], "relaxed_in": "r²SCAN", "starting_structure": "a measured one from the Crystallography Open Database"}, "values": {"conductivity_W_per_m_K": 2.3, "conductivity_by_axis_W_per_m_K": {"a": 2.3, "b": 2.1, "c": 2.5}, "isotopically_pure_conductivity_W_per_m_K": 2.3, "conductivity_in_100_nm_grains_W_per_m_K": 1.9, "conductivity_by_axis_within_one_100_nm_grain_W_per_m_K": {"a": 1.9, "b": 1.8, "c": 2.0}, "frequency_below_which_heat_is_carried_in_100_nm_grains_cm-1": {"50%": 67, "90%": 334}, "percent_of_heat_by_the_lowest_three_branches_in_100_nm_grains": 64, "lattice_thermal_diffusivity_mm2_per_s": 0.75, "isochoric_heat_capacity_MJ_per_m3_K": 3.07, "heat_carriers": {"median_free_path_nm": 24, "median_speed_km_per_s": 3.2, "median_lifetime_ps": 5.8, "percent_of_heat_capacity_that_carries_half_the_heat": 0.3}, "frequency_below_which_heat_is_carried_cm-1": {"50%": 58, "90%": 285}, "percent_of_heat_by_frequency_cm-1": {"0 to 50": 39, "50 to 100": 36, "100 to 150": 5, "150 to 200": 2, "200 to 250": 5, "250 to 300": 4, "300 to 350": 2, "350 to 400": 3, "over 400": 4}, "percent_of_heat_by_branch": {"1": 22, "2": 23, "3": 28, "4": 2, "5": 0, "6": 1, "7 to 60": 25}, "modes_that_carry_the_most_heat": [{"branch": 3, "at": "q = (0, 0, 1/9)", "equivalent_wavevectors": 2, "frequency_cm-1": 45, "speed_km_per_s": 6.5, "lifetime_ps": 20, "percent_of_heat": 7.7}, {"branch": 3, "at": "q = (1/7, 0, 0)", "equivalent_wavevectors": 2, "frequency_cm-1": 56, "speed_km_per_s": 6.1, "lifetime_ps": 12, "percent_of_heat": 5.5}, {"branch": 3, "at": "q = (0, 1/5, 1/9)", "equivalent_wavevectors": 4, "frequency_cm-1": 67, "speed_km_per_s": 5.3, "lifetime_ps": 7.1, "percent_of_heat": 3.9}, {"branch": 1, "at": "q = (0, 0, 1/9)", "equivalent_wavevectors": 2, "frequency_cm-1": 25, "speed_km_per_s": 3.5, "lifetime_ps": 30, "percent_of_heat": 3.4}, {"branch": 2, "at": "q = (1/7, 1/5, 1/9)", "equivalent_wavevectors": 8, "frequency_cm-1": 48, "speed_km_per_s": 3.2, "lifetime_ps": 9.4, "percent_of_heat": 3.4}, {"branch": 1, "at": "q = (1/7, 0, 1/9)", "equivalent_wavevectors": 4, "frequency_cm-1": 38, "speed_km_per_s": 3.2, "lifetime_ps": 16, "percent_of_heat": 3.2}, {"branch": 1, "at": "q = (0, 1/5, 0)", "equivalent_wavevectors": 2, "frequency_cm-1": 31, "speed_km_per_s": 3.5, "lifetime_ps": 20, "percent_of_heat": 3.1}, {"branch": 3, "at": "q = (1/7, 0, 1/9)", "equivalent_wavevectors": 4, "frequency_cm-1": 70, "speed_km_per_s": 5.9, "lifetime_ps": 4.6, "percent_of_heat": 3.0}], "heat_capacity_weighted_anharmonic_linewidth_percent_of_frequency": 6.0, "cubic_forces_at_classical_thermal_displacements_percent_of_harmonic": 20, "four_phonon_percent_of_heat_carrying_phonons_scattering": 21, "tunnelling_percent_of_conductivity": 26}, "ground_state": {"method": "r²SCAN", "program": "our DFT code", "energy_above_hull_meV_per_atom": 0, "magnetic_order_without_4f_moments": "none"}, "notes_on_the_results": {"notes": ["The conductivity would be 24% higher without four-phonon scattering, and unchanged in the relaxation-time approximation.", "Our own correction for the longest sound waves, which phono3py's mesh samples poorly, gives 14% of the conductivity.", "The grains' walls are taken to scatter every phonon. The conductivity in grains includes 0.61 W/(m K) of tunnelling, which was calculated again with the walls' scattering added to the modes' widths. The values by axis within one grain include tunnelling.", "Tunnelling isn't calculated again for the mean values without four-phonon scattering and with one isotope of each element, but is held at 0.61 W/(m K).", "By the fitted force constants, the lowest optical mode at Γ is 88 cm⁻¹, with 78% of its kinetic energy on Sm and 16% on O (16% on O2); and the lowest mode of the waves that double the cell, at q = (1/2, 0, 1/2), is 62 cm⁻¹, moving the atoms mostly along b, with 75% of its kinetic energy on Sm and 17% on O (16% on O2). A mode can be low because its atoms are heavy, so these shares needn't show which atom is held most loosely.", "At 600 K its phonons are strongly damped. Heat then also shifts their frequencies, which is left out, and can change the value by a third or more.", "A separate calculation of its harmonic spectrum, by frozen waves, found no imaginary mode at its own wavevectors.", "The remaining notes are on the crystal's structure and ground state.", "Learned potentials relaxed some other structures of this formula and put them higher, and DFT didn't calculate them, so one may still be lower."]}, "run_times": {"this_property": ["Drawing of randomly displaced supercells: 2 s on 4 vCPUs (AMD EPYC).", "Our DFT code, r²SCAN single point, 72 runs: from 15 s (60 atoms, 6 k-points) to 2.1 min (100 atoms, 2×2×2 k-mesh) on 4 vCPUs, summing to 51 min.", "Our DFT code, r²SCAN single point, 2 runs (6 k-points): 10 s (60 atoms) and 20 s (100 atoms) on 16 vCPUs (AMD EPYC).", "Our DFT code, r²SCAN DFPT permittivity and Born charges with their ground state (20 atoms, 36 k-points, 144-point k-mesh for the field's response in a reduced basis): 9.2 min on 4 vCPUs (Intel Xeon Platinum 8488C).", "phono3py and FourPhonon, phonon Boltzmann transport with three-phonon scattering and randomly sampled four-phonon processes, after a fit of force constants to given forces (20 atoms, 315 three-phonon q-points): 4.8 min on 16 vCPUs (AMD EPYC).", "Together these used 5.4 vCPU-hours."]}}